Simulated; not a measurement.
{"formula": "Sc2CoSi", "space_group": "Amm2", "property": "magnetic ground state among collinear orders", "method": {"name": "r²SCAN", "program": "dft", "known_error": "On metals of V to Ni other than oxides and halides in our tests, it told rightly whether a magnet has a net moment or is an antiferromagnet in 82 of 96, made strong magnets' net moments 14% too large on average, and gave moments to 13 of 22 that have no magnetic order. Its competing phases and elements may have used any of our builds. Put on one zero, their energies agreed within 0.13 meV per atom in nine of ten, but about one magnetic run in fifty ended in another state."}, "notes": ["The moments are spins alone, and a site's is that within a sphere whose radius is about 0.4 of its atom's shortest bond.", "A label such as Sc2 counts that element's sites, in the structure's order.", "r²SCAN puts the magnetic metals Cr, Fe and Co too low in energy beside many of their compounds, so one that has been made can seem unstable, most of all where that element is among its competing phases.", "Plain r²SCAN's moments in the antiferromagnetic metals that we tested were about right where the measured ones are large, but 1 to 2 μB too high where those are about 2 μB or less. Plain r²SCAN also gives moments, small or large, to many metals that have no magnetic order."], "caution": "Some of these results are doubtful; see the notes after them.", "values": {"magnetic_order": "antiferromagnetic", "kind_of_order_is_decided_in_this_method": true, "net_moment_μB_per_formula_unit": 0.0, "site_moments_μB": {"Sc2": [0.2, -0.2], "Co": [1.27, -1.27]}, "list_of_orders": [{"order": "the ground state's order (spins opposed in none of the Co–Co pairs at 3.42 Å, none at 4.01 Å and all at 5.34 Å)", "energy_meV_per_magnetic_atom": -15.0}, {"order": "parallel spins", "energy_meV_per_magnetic_atom": 0}, {"order": "spins opposed in none of the Co–Co pairs at 3.42 Å, all at 4.01 Å and none at 5.34 Å", "energy_meV_per_magnetic_atom": 16.7}, {"order": "spins opposed in none of the Co–Co pairs at 3.42 Å, all at 4.01 Å and all at 5.34 Å", "energy_meV_per_magnetic_atom": 30}, {"order": "spins opposed in all of the Co–Co pairs at 3.42 Å, none at 4.01 Å and half at 5.34 Å", "energy_meV_per_magnetic_atom": 80}]}, "structure": {"cell": {"a": 4.012, "b": 3.426, "c": 10.127}, "sites": [["Sc", "2a", 0, 0, 0], ["Sc", "2b", 0.5, 0, 0.2912], ["Co", "2a", 0, 0, 0.7111], ["Si", "2b", 0.5, 0, 0.578]], "relaxed_in": "r²SCAN", "starting_structure": "a calculated one from the Alexandria database"}, "ground_state": {"method": "r²SCAN", "program": "dft", "energy_above_hull_meV_per_atom": 110}, "notes_on_the_results": {"notes": ["By their coarse meshes of k-points, the list's energies can be several meV off.", "Spins are parallel out to 5.28 Å, and opposed in all of the Co–Co pairs at 5.35 Å and in all at 6.68 Å. The spins form alternating (001) layers, 5.1 Å apart.", "This is the lowest state found from ten collinear starts. The list's distances and energies, per Co, are from rougher runs with fewer k-points, on the structure relaxed from parallel spins. With the two compared states relaxed and with the full k-points, this state lies 15.9 meV per Co below parallel spins. The list leaves out further states, from +46 up."]}}